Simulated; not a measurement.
{"formula": "HgCrCl3", "space_group": "R-3", "property": "plasma frequency and Fermi velocity", "method": {"name": "r²SCAN+U+rVV10 (U = 1 eV on Cr)", "program": "The DFT code and BoltzTraP2 26.3.1", "known_error": "In our tests on 28 metals, its plasma frequencies missed the measured ones by 13% in the median and were mostly too high, most of all in the magnets Fe and FeSn, at 1.7 and 2.6 times the measured."}, "notes": ["BoltzTraP2 interpolated the bands from 368 irreducible k-points. The sums over the Fermi surface are at 300 K, without spin–orbit coupling. The plasma frequency is Drude's, unscreened. All electrons are taken to have one mean free path λ, which isn't calculated. Correlations that make electrons heavier are left out.", "These figures depend on the U, and this method can leave a real Mott insulator metallic.", "These are the figures of the magnetic order that is given, and can change much with that order.", "The remaining notes are on the crystal's structure and ground state.", "r²SCAN+U+rVV10 can choose the wrong magnetic order, or give one to a crystal that really has none."], "caution": "Some of these results are doubtful; see the notes after them.", "structure": {"cell": {"a": 5.936, "c": 26.228}, "sites": [["Hg", "6c", 0, 0, 0.1641], ["Cr", "6c", 0, 0, 0.3331], ["Cl", "18f", 0.001, 0.3523, 0.0514]], "relaxed_in": "r²SCAN+U+rVV10 (U = 1 eV on Cr)", "starting_structure": "a calculated one from the Alexandria database"}, "values": {"plasma_frequency_eV": 0.61, "rms_fermi_velocity_1e5_m_per_s": 1.64, "resistivity_times_mean_free_path_1e-16_ohm_m2": 304, "lowest_plasma_frequency_eV": 0.22, "highest_plasma_frequency_eV": 0.73, "resistivity_times_mean_free_path_along_best_axis_1e-16_ohm_m2": 235, "resistivity_times_mean_free_path_along_worst_axis_1e-16_ohm_m2": 747, "spin_polarisation_of_current_percent": 18}, "ground_state": {"method": "r²SCAN+U+rVV10", "program": "dft", "energy_above_hull_meV_per_atom": 78, "magnetic_order": "ferromagnetic", "kind_of_order_is_decided_in_this_method": false}, "notes_on_the_results": {"notes": ["The plasma frequency is 0.73 eV in the ab plane and 0.22 along c, with a root mean square of 0.61.", "The resistivity times λ is 235 × 10⁻¹⁶ Ω m² in the ab plane and 747 along c, with a harmonic mean of 304.", "The mean plasma frequency is 0.47 eV for the majority spin and 0.39 eV for the minority spin, which add in squares. In these sums the two spins have 0.12 and 0.02 states per eV and atom, with root-mean-square velocities of 1.36 and 2.78 × 10⁵ m/s. With one relaxation time, the current's spin polarisation is 18%, in favour of the majority spin.", "In this method it has few carriers, whose number rests on a slight overlap of the bands, so these figures are only rough.", "The remaining notes are on the crystal's structure and ground state.", "The magnetic order is undecided, since the lowest states are too close to rank with confidence.", "The crystal comes out as a metal with its U, which suits insulators: a U favours moments, and an order of charges or orbitals that would open a gap can be missed."]}, "run_times": {"this_property": ["r²SCAN+U+rVV10 single point with band energies, 5 runs (10 atoms, 392 k-points, spin-polarised): from 29 s (bands at 56 k-points) to 79 s (bands at 320 k-points) on 16 vCPUs (Intel Xeon), summing to 4.2 min.", "BoltzTraP2, band interpolation and Boltzmann transport, 3 runs (10 atoms, 6 bands): from 3 s (56 irreducible k-points) to 4 s (148 irreducible k-points) on 4 vCPUs (AMD EPYC), summing to 10 s.", "Together these used 68 vCPU-minutes."]}}